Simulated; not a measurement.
{"formula": "Sr2Cu3O4Br2", "space_group": "I4/mmm", "property": "surface energy and band edges", "of": {"face": "(0 0 1)", "termination": "half a plane of Br, with Sr at 1.62 Å beneath it as cut"}, "method": {"name": "r²SCAN on a slab, with HSE06 for the band edges that are marked so", "program": "dft", "known_error": "Magnets with a gap are untested, and on ten faces of other crystals ionisation energies were on average 0.8 eV too low in r²SCAN and 0.4 eV off in HSE06, and up to 1.7 and 1.1 too low."}, "notes": ["The slab was started in the crystal's magnetic order, and no other was tried at the face.", "The band edges given are the crystal's own.", "The surface stress is rough: in our test on one face of a metal, it went from 0.8 to 1.9 N/m with the mesh and the thickness.", "The moments are sizes, for each element's outermost atoms, however deep those lie. Each is within a sphere whose radius is about 0.4 of its atom's shortest bond, so a change in that bond at the face changes the value by that alone.", "The cut leaves half of one plane on each side, and a face that ends in a whole plane can have very different values.", "The cut breaks 13.4 Sr–Br (3.18 Å) and 6.7 Cu–Br (3.37 Å) bonds per nm², for the two new faces together.", "The slab's atoms weren't shaken in DFT, so any distortion that orders the orbitals at the face may have been missed. In our tests with a U on six faces whose ions have a choice of orbitals, shaking lowered two surface energies, by 12 and 23%.", "The slab is bare and stoichiometric. A learned potential (PET-OMat) chose its cut and starting positions, from which r²SCAN relaxed it, with its middle held. A reconstruction may have been missed.", "The remaining notes are on the crystal's structure and ground state.", "r²SCAN can choose the wrong magnetic order, or give one to a crystal that really has none."], "caution": "Some of these results are doubtful; see the notes after them.", "values": {"surface_energy_J_per_m2": 0.42, "ionisation_energy_eV": 5.48, "electron_affinity_eV": 5.35, "ionisation_energy_hse06_eV": 6.44, "electron_affinity_hse06_eV": 4.05, "work_function_eV": 5.43, "gap_at_face_eV": 0.0, "tensile_surface_stress_averaged_over_directions_N_per_m": 0.4, "outer_atoms_move_out_from_slab_middle_A": {"Br": -0.25}, "moment_within_spheres_of_topmost_atoms_μB": {"Cu": 0.57}, "their_moment_within_spheres_in_the_crystal_μB": {"Cu": 0.57}}, "structure": {"cell": {"a": 5.47, "c": 13.479}, "sites": [["Sr", "4e", 0, 0, 0.3705], ["Cu", "2a", 0, 0, 0], ["Cu", "4c", 0, 0.5, 0], ["O", "8h", 0.251, 0.251, 0], ["Br", "4d", 0, 0.5, 0.25]], "relaxed_in": "r²SCAN", "starting_structure": "a measured one from the Crystallography Open Database", "slab": {"atoms": 33, "thickness_A": 20.2, "surface_cell": {"a": 5.47, "b": 5.47, "gamma": 90.0}}}, "ground_state": {"method": "r²SCAN", "program": "dft", "energy_above_hull_meV_per_atom": 10, "magnetic_order": "ferrimagnetic", "kind_of_order_is_decided_in_this_method": false}, "notes_on_the_results": {"notes": ["The slab has next to no gap. That may be because its faces have states of their own, but also because its d or f electrons have filled other orbitals than in the crystal, so all its values are doubtful.", "HSE06 was run on a mesh that is coarse for a slab with no gap, so its band edges are less sure.", "The remaining notes are on the crystal's structure and ground state.", "The magnetic order is undecided, since the lowest states are too close to rank with confidence.", "Without a U, the gap in r²SCAN of a compound with moments on an open d shell can be several times too narrow."]}, "run_times": {"this_property": ["The learned potential PET-OMat, first guess at the structure, which DFT may not use (11 atoms): 8 s on 4 vCPUs (Intel Xeon).", "The learned potential PET-OMat, screening and relaxations of candidate slabs, 3 runs (at most 96 atoms): from 98 s (1 face) to 5.7 min (12 faces) on 16 vCPUs (AMD EPYC), summing to 10 min.", "r²SCAN relaxation in a fixed cell, 7 runs (spin-polarised, cell with vacuum): from 24 s (22 atoms, 25 k-points, 4 steps) to 6.7 min (66 atoms, 25 k-points, 5 steps) on 16 vCPUs (AMD EPYC), summing to 24 min.", "r²SCAN single point, 15 runs (spin-polarised): from 22 s (22 atoms, 90 k-points) to 9.4 min (66 atoms, 49 k-points, cell with vacuum) on 16 vCPUs (AMD EPYC), summing to 42 min.", "r²SCAN single point, 4 runs (spin-polarised): from 19 s (22 atoms, 9 k-points, cell with vacuum) to 51 s (11 atoms, 180 k-points) on 4 vCPUs (AMD EPYC), summing to 2.5 min.", "r²SCAN single point with band energies, 2 runs (spin-polarised, cell with vacuum): 84 s (33 atoms, 36 k-points, bands at 28 k-points) and 7.2 min (110 atoms, 9 k-points, bands at 14 k-points) on 16 vCPUs (AMD EPYC).", "r²SCAN single point with band energies, 2 runs (11 atoms, bands at 1 k-point, spin-polarised): 9 s (32 k-points) and 17 s (147 k-points) on 4 vCPUs (AMD EPYC).", "HSE06 single point with band energies (11 atoms, 32 k-points, bands at 3 k-points, spin-polarised): 35 s on 16 vCPUs (AMD EPYC).", "HSE06 single point, 3 runs (spin-polarised, cell with vacuum): from 75 s (22 atoms, 9 k-points) to 8.9 min (44 atoms, 9 k-points) on 16 vCPUs (AMD EPYC), summing to 17 min.", "Together these used 28 vCPU-hours.", "These runs were for 4 cuts of its faces together."]}}